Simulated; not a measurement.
{"step": "H2O* + Cl* → HCl* + OH*", "face": "Ir(111)", "about": "Part of a network of reactions for the thermal atomic layer deposition of Ir on itself. The slab was cut from the crystal at rev-vdW-DF2's lattice (a = 3.859 Å), and is 11.1 Å thick, with its lowest 67% of atoms held. In rev-vdW-DF2's tests of this slab with Cl, CO and an adatom, a finer k-mesh than the energies' moved an energy of adsorption by up to 0.02 eV (1.0%), a wider cell (where the site was the same) by 0.05 eV (2.3%), and more held layers by 0.06 eV (2.9%), where the percentages are of those energies' mean size.", "method": "Plane-wave PAW DFT in our DFT code. rev-vdW-DF2 made the structures and vibrations, from starts that learned potentials proposed, and r²SCAN+rVV10, optB88-vdW and RPBE are single points on those structures. optB88-vdW is close kin to rev-vdW-DF2, so their agreement shows little, and RPBE has no dispersion, so it binds large fragments too weakly. A star marks what is adsorbed. Each fragment is alone in its cell on a clean face, where a film that grows is crowded and rough. Energies are electronic, with no zero-point energy unless they say so. The slab is Ir96, with its lowest 64 atoms held, in a cell of 1.03 nm² by 27.5 Å, with a dipole correction. Its k-mesh is 2×2 shifted for structures and 3×3 shifted for energies, which are extrapolated from a Gaussian smearing of 0.2 eV. Each energy had a search for lower electronic states. rev-vdW-DF2's also tested for a magnet, and the other methods have spin only where it found one. Wavenumbers are with the slab held still, so by the reduced mass the stretch of a bond to one of its atoms is too low, by up to about half where that atom is much the lighter. Reactants and products are each at their lowest found, and apart, from runs that aren't among those timed here. Atoms count as bonded within 1.22 times the sum of their covalent radii plus 0.1 Å, and hollows of different stacking aren't told apart.", "search": "The learned potential PET-MAD began 18 scans and 40 guesses with the bonds half made, and refined the lowest, which it also tried at 24 other places. Another learned potential climbed from 32 copies of the lowest tops. DFT tried 3 of the lowest paths, and a lower one may exist. Moves between sites and conformers are taken to be faster than the step. One calculator jumped between all these structures, which is the likely cause of any warning on its trajectory's energy.", "known_errors": ["Against 15 barriers of small molecules on Ru, Rh, Ir and NiAl, derived from measurements (three are those of functionals that match molecular beams, one of them RPBE), the mean absolute error was 0.41 eV (46% of the mean size) in rev-vdW-DF2, 0.50 (55%) in r²SCAN+rVV10, 0.35 (39%) in optB88-vdW and 0.16 (18%) in RPBE. On average rev-vdW-DF2 put the 7 from the gas 0.56 eV (77%) too low, the 5 splittings on the surface 0.29 eV (31%) too low and the 3 recombinations 0.28 eV (22%) too high. In rev-vdW-DF2, 29 differences between them of over 0.2 eV (0.87 on average) were 58% off, and 86% had the right sign. So rev-vdW-DF2 missed our pass mark (0.2 eV and 25%, with differences under 50% off and 85% right in sign). RPBE met it. Trends between faces are barely tested. No measured case had a halogen, a precursor or a large ligand, or was on Mo or a silicide.", "A random 162 steps were searched again on PET-MAD alone, about three times as hard and from another seed. In rev-vdW-DF2 its top was over 0.1 eV lower (about 14% of a typical barrier) in 24, and that much higher in 11. Only 10 of the lower ones were converged saddles that lead to the products, and those were at most 0.5 eV lower.", "As a test of the program alone, VASP made r²SCAN+rVV10 single points on the same structures for 1099 steps of smaller fragments without spin. Its barriers differed from our DFT code's by a mean 0.004 eV (0.6% of their mean size), and by at most 0.03."], "outcome": "The top is a saddle that was converged on DFT's forces, with a negative curvature along its mode. DFT relaxations from its two sides gave the structures before and after it. Those could stop at 0.05 eV/Å, so either may be a shelf and no true minimum.", "top_above_the_reactants_eV": {"rev-vdW-DF2": 1.48, "r²SCAN+rVV10": 1.64, "optB88-vdW": 1.4, "RPBE": 1.37, "range": "0.27 eV, 18% of their mean size (0.24 eV without RPBE)"}, "reaction_energy_eV": {"rev-vdW-DF2": 1.4, "r²SCAN+rVV10": 1.53, "optB88-vdW": 1.34, "RPBE": 1.33, "range": "0.20 eV, 14% of their mean size (0.19 eV without RPBE)", "signs": "agree"}, "rates": {"about": "By transition-state theory, at kT/h over the highest in free energy of the top and the two sides, with no tunnelling, diffusion or count of equivalent paths. Where two fragments meet, a constant is per site, and is to be multiplied by both coverages. The adsorbate's atoms vibrate harmonically on a rigid slab, with imaginary modes and those under 50 cm⁻¹ raised to that, which understates the entropy of what is loosely bound.", "°C": [200, 300, 400], "forward": {"rev-vdW-DF2_zero_point_change_to_the_top_eV": -0.13, "rev-vdW-DF2_prefactor_over_the_top_at_300_°C_per_s": "8.5e+12", "log10_rate_constant_per_s": {"rev-vdW-DF2": [-1.5, 1.0, 2.8], "r²SCAN+rVV10": [-3.2, -0.3, 1.7], "optB88-vdW": [-0.7, 1.8, 3.5], "RPBE": [-0.3, 2.0, 3.7], "range": [2.9, 2.3, 2.0], "range_without_RPBE": [2.5, 2.1, 1.8]}}, "backward": {"rev-vdW-DF2_zero_point_change_to_the_top_eV": -0.02, "rev-vdW-DF2_prefactor_over_the_top_at_300_°C_per_s": "3.5e+12", "log10_rate_constant_per_s": {"rev-vdW-DF2": [11.9, 12.0, 12.1], "r²SCAN+rVV10": [11.6, 11.8, 12.0], "optB88-vdW": [12.1, 12.2, 12.3], "RPBE": [12.4, 12.4, 12.5], "range": [0.8, 0.6, 0.5], "range_without_RPBE": [0.5, 0.4, 0.3]}}}, "in_rev-vdW-DF2": {"apart": {"H2O*": "O to 1 Ir", "Cl*": "Cl to 3 Ir", "HCl*": "Cl to 1 Ir", "OH*": "O to 2 Ir"}, "along_the_path": {"before": {"eV_against_the_top_on_the_structures_mesh": -1.49, "parting_O1–H3_Å": 1.01, "forming_H3–Cl4_Å": 2.01, "bonded": "O to 1 Ir; Cl to 1 Ir"}, "top": {"eV_against_the_top_on_the_structures_mesh": 0.0, "parting_O1–H3_Å": 3.53, "forming_H3–Cl4_Å": 1.31, "bonded": "O to 1 Ir; Cl to 1 Ir"}, "after": {"eV_against_the_top_on_the_structures_mesh": -0.09, "parting_O1–H3_Å": 4.07, "forming_H3–Cl4_Å": 1.31, "bonded": "O to 1 Ir; Cl to 1 Ir"}}, "at_the_top": {"bonds_to_the_slab_Å": {"O1–Ir(s)": [1.98], "Cl4–Ir(s)": [2.56]}, "own_bonds_Å": {"O1–H2": 0.98, "H3–Cl4": 1.31}, "bader_charge_e": -0.29, "bader_charges_e": {"O1": -0.94, "H2": 0.53, "H3": 0.3, "Cl4": -0.18}, "work_function_eV": {"clean": 5.75, "with_it": 5.22}, "d_band_centre_of_the_bonded_atoms_when_clean_eV": -2.13, "largest_move_of_a_slab_atom_Å": 0.1, "wavenumbers_cm-1": "182i 62 82 97 123 154 182 413 509 886 2667 3595", "structure_Å": "O1 0.00 0.00 2.06; H2 -0.16 0.92 2.37; H3 0.54 -3.43 2.71; Cl4 1.51 -2.56 2.61; Ir(s) 0.06 0.00 0.09; Ir(s) 1.45 -2.42 0.05"}}, "run_times": ["a search for a fragment's poses with the learned potential PET-MAD (99 atoms): 118 s on 16 vCPUs (AMD EPYC).", "a search for a step's saddles with the learned potential PET-MAD (100 atoms): 1,831 s on 16 vCPUs (AMD EPYC).", "rev-vdW-DF2 search for a saddle and its ends in our DFT code, with the learned potential PET-MAD choosing the steps, 2 runs (100 atoms): 182 to 5,152 s each on 16 vCPUs (AMD EPYC).", "rev-vdW-DF2 relaxation of a slab in our DFT code (96 atoms): 58 s on 16 vCPUs (AMD EPYC).", "rev-vdW-DF2 single point on a slab in our DFT code, with a search for lower electronic states, 3 runs (96 to 100 atoms): 30 to 862 s each on 16 vCPUs (AMD EPYC).", "r²SCAN+rVV10 single point on a slab in our DFT code, with a search for lower electronic states, 2 runs (96 to 100 atoms): 206 to 427 s each on 16 vCPUs (AMD EPYC).", "optB88-vdW single point on a slab in our DFT code, with a search for lower electronic states, 2 runs (96 to 100 atoms): 52 to 95 s each on 16 vCPUs (AMD EPYC).", "RPBE single point on a slab in our DFT code, with a search for lower electronic states, 2 runs (96 to 100 atoms): 39 to 79 s each on 16 vCPUs (AMD EPYC).", "searches for saddles and their ends with a learned potential, and not DFT (100 atoms): 38 s on one shared H100.", "rev-vdW-DF2 force constants of an adsorbate by finite differences in our DFT code (100 atoms): 972 s on 16 vCPUs (AMD EPYC)."]}